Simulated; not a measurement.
{"formula": "La2Y2O", "space_group": "P4/mmm", "property": "electric field gradients and quadrupole couplings", "method": {"name": "r²SCAN+rVV10", "program": "dft", "known_error": "In our tests on 74 crystals, 83 quadrupole couplings of various elements lay typically 10% from the measured ones, and within 25% four times in five, though small ones can be far off."}, "notes": ["The gradients are for atoms at rest. Vzz is the tensor's principal value of largest size. A coupling is the size of eQVzz/h, for the isotope's tabulated quadrupole moment Q (Stone, IAEA, INDC(NDS)-0833, 2021). A site's number counts its element's sites in the structure's order."], "caution": "Some of these results are doubtful; see the notes after them.", "structure": {"cell": {"a": 5.36, "c": 4.613}, "sites": [["La", "2e", 0, 0.5, 0.5], ["Y", "1a", 0, 0, 0], ["Y", "1c", 0.5, 0.5, 0], ["O", "1b", 0, 0, 0.5]], "relaxed_in": "r²SCAN+rVV10", "starting_structure": "a calculated one from the Alexandria database"}, "values": {"sites": {"La": {"Vzz_1e21_V_per_m2": -15.5, "asymmetry": 0.17, "Vzz_axis": "at right angles to c (towards a neighbouring O)", "isotope": "139La", "quadrupole_coupling_size_MHz": 77.1, "highest_NQR_line_MHz": 16.5}, "Y1": {"Vzz_1e21_V_per_m2": -13.0, "asymmetry": 0.0}, "Y2": {"Vzz_1e21_V_per_m2": 5.05, "asymmetry": 0.0}, "O": {"Vzz_1e21_V_per_m2": -2.42, "asymmetry": 0.0, "isotope": "17O", "quadrupole_coupling_size_MHz": 1.5, "highest_NQR_line_MHz": 0.449}}}, "ground_state": {"method": "r²SCAN+rVV10", "program": "dft", "energy_above_hull_meV_per_atom": 49, "magnetic_order": "none"}, "notes_on_the_results": {"notes": ["At Y1, Y2 and O, a coarser mesh of k-points may change the gradient by up to a quarter, or by 0.04 × 10²¹ V/m² where it is small."]}, "run_times": {"this_property": ["r²SCAN+rVV10 single point with electric field gradients (5 atoms, 2,904 k-points): 9 s on 16 vCPUs (AMD EPYC).", "r²SCAN+rVV10 single point with electric field gradients (5 atoms, 1,372 k-points): 16 s on 4 vCPUs (AMD EPYC).", "Together these used 3.5 vCPU-minutes."]}}